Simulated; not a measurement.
{"formula": "Mg2In2S5", "space_group": "R3m", "property": "orbital make-up of the electronic states", "method": {"name": "r²SCAN+rVV10, with Löwdin's projections of the states", "program": "our DFT code", "known_error": "In our tests on 61 crystals, our DFT code and VASP agreed within 0.05 eV on a centre and 1 point on a share nine times in ten, but another choice of orbitals often changes a share by 10 to 60% of itself, and typically moves a centre by 0.1 eV, or by 0.3 for an early metal's d and 0.7 for a metal's p."}, "notes": ["Our DFT code projects the states on free atoms' orbitals, made orthogonal by Löwdin's method, and our own script averages over energy, so counts and shares are approximate.", "A shell's centre is the mean energy of the middle 80% of its filled states, over all its element's atoms, and its marks are the means around their 10% and 90% points. Its count includes its share of the bonds, so a formally empty shell has one too.", "Energies are from the valence-band top, and states are counted down to −17 eV. A shell may have gaps between its marks, so its centre is a mean and needn't be a level. Weight in a distant band can pull a mark far out, and the centre too.", "The shares of the highest filled and the lowest empty state are means over any states that are degenerate with them. Those within 0.3 eV can differ, since a flatter band nearby can outweigh that state.", "The rest of the states lies in shells that aren't named, such as most elements' outer s, or in no orbital, as between the atoms. Most metals' empty p shells aren't projected on, so their neighbours' counts and shares take in part of that weight.", "These states are calculated without spin–orbit coupling, which would split In 5p.", "The remaining notes are on the crystal's structure and ground state.", "The gap in r²SCAN+rVV10 is typically 20 to 30% too narrow, by our tests."], "values": {"filled_shells": {"In 5s": {"electrons_per_atom": 0.9, "centre_eV": -6.27, "lower_mark_eV": -13.0, "upper_mark_eV": -3.7}, "In 5p": {"electrons_per_atom": 1.5, "centre_eV": null, "lower_mark_eV": null, "upper_mark_eV": -1.5}, "S 3p": {"electrons_per_atom": 5.0, "centre_eV": -2.17, "lower_mark_eV": -4.6, "upper_mark_eV": -0.4}}, "shares_within_0.3_eV_of_the_valence_band_top_percent": {"S 3p": 92, "In 5p": 3, "In 5s": 1, "the rest": 4}, "shares_within_0.3_eV_of_the_conduction_band_bottom_percent": {"In 5s": 40, "S 3p": 32, "In 5p": 3, "the rest": 25}, "shares_of_the_highest_filled_state_percent": {"S 3p": 92, "In 5p": 3, "In 5s": 1, "the rest": 4}, "shares_of_the_lowest_empty_state_percent": {"In 5s": 42, "S 3p": 27, "In 5p": 2, "the rest": 30}}, "structure": {"cell": {"a": 4.049, "c": 43.906}, "sites": [["Mg", "3a", 0, 0, 0], ["Mg", "3a", 0, 0, 0.1615], ["In", "3a", 0, 0, 0.4103], ["In", "3a", 0, 0, 0.5808], ["S", "3a", 0, 0, 0.0916], ["S", "3a", 0, 0, 0.2189], ["S", "3a", 0, 0, 0.3524], ["S", "3a", 0, 0, 0.4798], ["S", "3a", 0, 0, 0.9457]], "relaxed_in": "r²SCAN+rVV10", "starting_structure": "a calculated one from the Alexandria database"}, "ground_state": {"method": "r²SCAN+rVV10", "program": "our DFT code", "energy_above_hull_meV_per_atom": 117, "magnetic_order": "none"}, "notes_on_the_results": {"notes": ["Part of In 5p lies far down, among the s bands, which pull its lower mark down to −12.9 eV, and can pull its centre too, which comes out at −5.97 eV, so neither is given as a value."]}, "run_times": {"this_property": ["Our DFT code, r²SCAN+rVV10 single point with density of states (9 atoms, 7×7×7 k-mesh, 16×16×16 k-mesh for the density of states): 42 s on 16 vCPUs (AMD EPYC)."]}}